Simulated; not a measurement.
{"property": "formation energy and charge levels of a defect in a 2D semiconductor or insulator", "host": "monolayer HfS₂ (1T)", "formula": "HfS2", "defect": "an adatom of Cu", "symbol": "Cu_ad", "series": ["Adatoms on monolayer HfS₂, with what is put in changing", "Monolayers with Cu as an adatom, with the host changing"], "method": "Plane-wave PAW DFT in our DFT code, on a free-standing monolayer that repeats only in its plane, with no symmetry and no vibrations. r²SCAN+rVV10 made 87 rough relaxations in a cell of 36 sites at one k-point, from different sites, remade bonds, random moves and net spins, and from the lowest neutral shapes among 120 relaxations in the learned potential PET-MAD and in another. r²SCAN+rVV10 relaxed the lowest few at each charge in the main cell of 108 sites at Γ, and HSE06, which has no dispersion here, relaxed the lowest few of those, and each charge's shape at the next. r²SCAN+rVV10 also tried HSE06's lowest. rev-vdW-DF2 relaxed only r²SCAN+rVV10's lowest, or failing that HSE06's. Each of these three functionals has its own lattice, which is held. Forces were brought under 0.025 eV/Å. The charges from −2 to +2 were tried. The screened hybrid is a single point on HSE06's structure. It is r²SCAN with a share of exact exchange that follows the sheet's calculated screening, from 10% at short range to 100% at long range. Spin–orbit coupling is only in the values that name it, which are single points with any moment along the normal. Each listed charge's lowest state in the main cell was tested by our DFT code's search for lower electronic states. A charged cell is corrected to a lone defect by our own form of the dielectric-slab correction (after Komsa and others, Phys. Rev. X 4, 031044), with r²SCAN+rVV10's static polarisabilities and the far atoms' potentials. The large cell has 192 sites.", "lab_check_and_known_error": "This kind missed its lab check for levels, sites and ionisation energies, and passed it for the type of doping. The levels were measured by tunnelling in Mo and W dichalcogenides on substrates, while these sheets are free, and are themselves uncertain by 0.1 to 0.35 eV. With spin–orbit shifts added, HSE06's one-electron levels missed 21 measured depths by 0.30 eV on average (14% of the gap, against a mark of 10%), mostly by being shallower, and ordered 87% of clearly different pairs rightly. Its charge transition levels missed 12 by 0.29 eV (15%), the screened hybrid's by 0.27 (14%), and both ordered only 55% rightly. HSE06 had the measured type of doping in 24 of 26 cases, and the site, shape or spin in 10 of 14, some of them measured on thicker crystals, and two hosts' ionisation energies missed by 3% on average. Before doubtful measurements were set aside those were 25 of 29, 10 of 15 and, for three hosts, 6%. No formation energy was checked against a measurement. In r²SCAN+rVV10, and mostly in Mo and W dichalcogenides, a cell about twice as large moved formation energies and levels by 0.02 eV on average (under 1% of the mean energy or gap), though a shallow carrier's can move by 0.2. In that functional VASP repeated 49 formation energies to 0.02 eV on average (0.7% of their mean size), and 99 levels to under 0.01 eV (0.3% of the gap). In 59 cases from across this kind, a search with three times the starts found an HSE06 state that was over 0.1 eV lower (4% of a typical gap) at 10 of 195 charges, by up to 0.85 eV, though at none in a Mo or W dichalcogenide.", "definitions": "A defect counts as named while its guests stay near their sites and no other atom leaves its own by most of a bond. Other defects of the same atoms, such as swaps, weren't searched in full. Charge transition levels are thermodynamic, between the lowest shapes and spins found at each charge, and include the weakly screened energy of charging a sheet in vacuum. Of the band gaps, only the screened hybrid's and G₀W₀'s have that energy too, so a level just beyond another method's edge (a negative depth) can be inside a free sheet's gap. The screened hybrid's depths can be a few tenths of an eV too large, as its gap is mostly wider than G₀W₀'s and lacks spin–orbit coupling. A substrate or a dielectric would narrow the gap, and make donors and acceptors shallower. A carrier spreads over the cell if its mean weight on the outer half of the atoms is over 60% of that on all. A charge that is only such a carrier isn't counted, and a method that doesn't hold a charge has no value for its levels. A defect that is positive at mid-gap acts as a donor, and one that is negative as an acceptor, while a neutral one may still be a deep trap. There two charges are given where a level lies within 0.1 eV, and a neutral defect's spread carrier counts as given up. The screening length is 2π times the in-plane polarisability. One-electron levels are Kohn–Sham eigenvalues above that method's valence band, aligned by the far atoms with no charge correction. They're among the ten bands on either side of the last filled one, less those that spread over the cell. Without spin or spin–orbit coupling each holds two electrons. HSE06's solid reservoirs have r²SCAN+rVV10's cells, which are scaled to its own minimum unless they hold layers, chains or molecules. In a limit that is rich in one of the host's elements, the monolayer sets the other's, and no further compound is considered. A method in which the monolayer is unstable against its elements has no such limits. Heights count from the bent sheet, and nearest atoms are in Å from the defect's middle, with z along the normal. Moments are Hirshfeld's. A small v is a vacancy.", "notes": ["At the charge +2, r²SCAN+rVV10 didn't hold a further hole at the defect.", "At the charge -1, HSE06 didn't hold a further electron at the defect.", "At the charge -2, r²SCAN+rVV10 didn't hold a further electron at the defect."], "host_values": {"lattice_constants_Å": {"HSE06": [3.649], "r²SCAN+rVV10": [3.633], "rev-vdW-DF2": [3.629]}, "bonds_in_HSE06_Å": {"Hf–S": [2.55]}, "band_gap_eV": {"HSE06": 2.18, "screened hybrid": 3.05, "r²SCAN+rVV10": 1.63, "rev-vdW-DF2": 1.22, "r²SCAN+rVV10 with spin–orbit coupling": 1.56, "G₀W₀ from r²SCAN, on HSE06's structure": 3.04}, "valence_band_from_the_vacuum_eV": {"HSE06": -7.06, "screened hybrid": -7.5, "r²SCAN+rVV10": -6.71, "rev-vdW-DF2": -6.52, "r²SCAN+rVV10 with spin–orbit coupling": -6.64}, "static_screening_length_in_r²SCAN+rVV10_Å": 101.8, "carriers_trapped_by_the_perfect_sheet": {"about": "In the same cells and methods, the sheet with no defect was searched for a pair of holes or of electrons that traps itself, from joined atoms and broken bonds, and in HSE06 for a single carrier, from a few distortions. A positive depth means that they are lower trapped than in the band, and a negative one that the state is metastable. No barrier to trapping was calculated, and none of this was checked against a measurement.", "states": [{"carriers": "two holes", "structure_in_HSE06": "Of the host's atoms, these have drawn together: S–S from 3.65 to 2.09 Å. Of the host's atoms, these have drawn apart: Hf–S from 2.55 to 3.66 Å (×2). The sheet bends by 0.2 Å across the cell.", "transition": "(+2/0)", "above_the_valence_band_eV": {"HSE06": -0.27, "screened hybrid": 0.06, "r²SCAN+rVV10": -0.7}}]}, "formation_energy_eV_per_formula_unit": {"HSE06": -5.32, "r²SCAN+rVV10": -5.21, "rev-vdW-DF2": -4.72}}, "formation_energy_when_neutral_eV": {"caution": "Some of these results are doubtful; see the notes after them.", "from fcc Cu": {"HSE06": 1.08, "r²SCAN+rVV10": 1.21, "rev-vdW-DF2": 1.01, "r²SCAN+rVV10 in the large cell": 1.24}, "notes_on_the_results": {"caution": ["A carrier spreads over the cell, so this value depends on the cell's size. In r²SCAN+rVV10 it moves by +0.07 eV from Γ to the zone's boundary."]}}, "energy_released_as_the_free_neutral_atom_joins_the_sheet_eV": {"HSE06": 2.0, "r²SCAN+rVV10": 2.92, "rev-vdW-DF2": 2.58, "r²SCAN+rVV10 in the large cell": 2.9}, "charge_with_the_Fermi_level_at_mid_gap": {"HSE06": "+1", "screened hybrid": "+1", "r²SCAN+rVV10": "+1", "rev-vdW-DF2": "+1"}, "charges_stable_within_the_gap": {"HSE06": [1, 0], "screened hybrid": [1, 0]}, "charge_transition_levels": [{"transition": "(+1/0)", "caution": "Some of these results are doubtful; see the notes after them.", "from_the_vacuum_eV": {"HSE06": -5.17, "screened hybrid": -5.15, "r²SCAN+rVV10": -5.34, "rev-vdW-DF2": -5.54, "r²SCAN+rVV10 with spin–orbit coupling": -5.33, "r²SCAN+rVV10 in the large cell": -5.31}, "above_the_valence_band_eV": {"HSE06": 1.89, "screened hybrid": 2.34, "r²SCAN+rVV10": 1.37, "rev-vdW-DF2": 0.98, "r²SCAN+rVV10 with spin–orbit coupling": 1.31, "r²SCAN+rVV10 in the large cell": 1.4}, "below_the_conduction_band_eV": {"HSE06": 0.29, "screened hybrid": 0.71, "r²SCAN+rVV10": 0.26, "rev-vdW-DF2": 0.25, "r²SCAN+rVV10 with spin–orbit coupling": 0.25, "r²SCAN+rVV10 in the large cell": 0.23}, "notes_on_the_results": {"caution": ["A carrier spreads over the cell, so this is a shallow, band-like level whose depth is mostly set by the cell's size, above all in the screened hybrid. In r²SCAN+rVV10 it moves by +0.07 eV from Γ to the zone's boundary."]}}], "agreement_of_the_methods": "HSE06, r²SCAN+rVV10 and rev-vdW-DF2 agree on the sign of the formation energy from the elements, and span 0.20 eV, or 17% of the largest. HSE06, screened hybrid, r²SCAN+rVV10 and rev-vdW-DF2 agree on its charge at mid-gap. From the vacuum, the 4 functionals' (+1/0) levels span 0.39 eV, or 18% of HSE06's gap.", "states": [{"charge": 1, "method": "HSE06", "net_spin_μB": 0, "structure": "One Cu lies 0.67 Å beyond the sheet's outer plane of atoms, in line with a site of S on the sheet's far side along the normal, with 3 S at 2.24 Å and 3 Hf at 3.03 Å.", "Bader_charges_e": ["Cu +0.51"], "one_electron_levels_in_the_gap_eV": {"HSE06": [], "r²SCAN+rVV10 with spin–orbit coupling": []}, "charge_correction_eV": 0.51, "nearest_atoms": ["Cu 0.00 0.00 2.08", "S 0.00 -2.15 1.44", "S 1.87 1.08 1.45", "S -1.86 1.08 1.44", "Hf -1.86 -1.07 -0.07", "Hf 1.87 -1.08 -0.06", "Hf 0.01 2.15 -0.06", "S 0.01 0.00 -1.43"]}, {"charge": 0, "method": "HSE06", "net_spin_μB": 1, "structure": "One Cu lies 0.61 Å beyond the sheet's outer plane of atoms, in line with a site of S on the sheet's far side along the normal, with 3 S at 2.24 Å and 3 Hf at 2.98 Å.", "Bader_charges_e": ["Cu +0.47"], "electrons_spread_over_the_cell": 1, "one_electron_levels_in_the_gap_eV": {"HSE06": [], "r²SCAN+rVV10 with spin–orbit coupling": []}, "nearest_atoms": ["Cu 0.00 0.00 2.04", "S 1.87 1.08 1.48", "S 0.00 -2.16 1.49", "S -1.88 1.08 1.48", "Hf 1.86 -1.07 -0.03", "Hf 0.00 2.14 -0.03", "Hf -1.86 -1.07 -0.03", "S 0.00 0.00 -1.43"]}], "lowest_neutral_shapes_of_the_search": [{"method": "r²SCAN+rVV10, roughly, in the small cell", "above_the_lowest_eV": 0.0, "net_spin_μB": 1, "structure": "One Cu lies 0.47 Å beyond the sheet's outer plane of atoms, in line with a site of S on the sheet's far side along the normal, with 3 S at 2.20 Å and 3 Hf at 2.88 Å."}, {"method": "r²SCAN+rVV10, roughly, in the small cell", "above_the_lowest_eV": 0.35, "net_spin_μB": 1, "structure": "One Cu lies 0.89 Å beyond the sheet's outer plane of atoms, in line with a site of Hf along the normal, with 3 S at 2.25 Å and 1 Hf at 2.63 Å."}], "run_times": ["r²SCAN+rVV10 single point in our DFT code (36 atoms): 14 s on 4 vCPUs (AMD EPYC).", "r²SCAN+rVV10 rough relaxations of the search, up to eight in turn, in our DFT code, 15 runs (37 atoms): 37 to 2,459 s each on 4 vCPUs (AMD EPYC, Intel Xeon).", "relaxations with a learned potential, and not DFT (37 atoms): 5 s on one shared H100.", "relaxations with the learned potential PET-MAD, and not DFT (37 atoms): 100 s on 16 vCPUs (AMD EPYC).", "r²SCAN+rVV10 single point in our DFT code, 4 runs (108 to 109 atoms): 43 to 74 s each on 16 vCPUs (AMD EPYC).", "r²SCAN+rVV10 relaxation in our DFT code, 10 runs (109 atoms): 64 to 612 s each on 16 vCPUs (AMD EPYC, Intel Xeon).", "HSE06 single point in our DFT code (108 atoms): 17 s on one H200.", "HSE06 relaxation in our DFT code, 2 runs (109 atoms): 16 s each on one H100.", "HSE06 relaxation in our DFT code (109 atoms): 19 s on one H200.", "HSE06 search for a lower electronic state in our DFT code, 2 runs (109 atoms): 44 to 46 s each on one H200.", "r²SCAN+rVV10 search for a lower electronic state in our DFT code, 2 runs (109 atoms): 157 to 182 s each on 16 vCPUs (AMD EPYC).", "screened hybrid single point in our DFT code (108 atoms): 38 s on one H200.", "screened hybrid single point with a search for a lower electronic state in our DFT code (109 atoms): 45 s on one H200.", "rev-vdW-DF2 single point in our DFT code (108 atoms): 30 s on 16 vCPUs (AMD EPYC).", "rev-vdW-DF2 relaxation with a search for a lower electronic state in our DFT code, 2 runs (109 atoms): 52 to 149 s each on 16 vCPUs (AMD EPYC).", "r²SCAN+rVV10 spin–orbit single point in our DFT code (108 atoms): 22 s on one H100.", "r²SCAN+rVV10 spin–orbit single point with a search for a lower electronic state in our DFT code, 2 runs (109 atoms): 24 to 40 s each on one H200.", "r²SCAN+rVV10 single point in our DFT code (192 atoms): 13 s on one H200.", "r²SCAN+rVV10 relaxation in our DFT code, 2 runs (193 atoms): 135 to 225 s each on 32 vCPUs (AMD EPYC).", "screened hybrid single point with a search for a lower electronic state in our DFT code (109 atoms): 161 s on one H100."]}